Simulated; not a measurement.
{"formula": "Cr3Ti(PO4)6", "space_group": "P1", "property": "electric field gradients and quadrupole couplings", "method": {"name": "r²SCAN+U (U = 1 eV on Cr and 1.4 eV on Ti)", "program": "dft", "known_error": "In our tests on 74 crystals, none a known magnet or with a U, 83 quadrupole couplings lay typically 10% from the measured ones, but small ones can be far off, and in four salts with nearly degenerate d orbitals Fe's Mössbauer splittings were mostly 1.6 to 3 times too large."}, "notes": ["The gradients are for atoms at rest. Vzz is the tensor's principal value of largest size. A coupling is the size of eQVzz/h, for the isotope's tabulated quadrupole moment Q (Stone, IAEA, INDC(NDS)-0833, 2021). A site's number counts its element's sites in the structure's order.", "The gradients are those of the magnetic state, whose order, uneven filling of the orbitals or slight distortion can give a site a gradient or an asymmetry that the structure's symmetry forbids. Where it makes a site's atoms differ, the largest is given. An NQR line leaves out the hyperfine field of that order, which would split it.", "The remaining notes are on the crystal's structure and ground state.", "r²SCAN+U can choose the wrong magnetic order, or give one to a crystal that really has none.", "With a U, an order of the d orbitals can distort a crystal far more than it really does."], "caution": "Some of these results are doubtful; see the notes after them.", "values": {"sites": {"Cr1": {"Vzz_1e21_V_per_m2": 5.06, "asymmetry": 0.18, "isotope": "53Cr", "quadrupole_coupling_size_MHz": 18.4, "highest_NQR_line_MHz": 9.23}, "Cr2": {"Vzz_1e21_V_per_m2": -6.26, "asymmetry": 0.73, "isotope": "53Cr", "quadrupole_coupling_size_MHz": 22.7, "highest_NQR_line_MHz": 12.3}, "Cr3": {"Vzz_1e21_V_per_m2": 5.01, "asymmetry": 0.42, "isotope": "53Cr", "quadrupole_coupling_size_MHz": 18.2, "highest_NQR_line_MHz": 9.35}, "Ti": {"Vzz_1e21_V_per_m2": 1.0, "asymmetry": 0.37, "Vzz_axis": "at 68° to its shortest bond (to O)", "isotope": "49Ti", "quadrupole_coupling_size_MHz": 5.94, "highest_NQR_line_MHz": 1.26}, "P1": {"Vzz_1e21_V_per_m2": 2.13, "asymmetry": 0.29}, "P2": {"Vzz_1e21_V_per_m2": 1.43, "asymmetry": 0.49}, "P3": {"Vzz_1e21_V_per_m2": 2.72, "asymmetry": 0.39}, "P4": {"Vzz_1e21_V_per_m2": -1.11, "asymmetry": 0.92}, "P5": {"Vzz_1e21_V_per_m2": 0.86, "asymmetry": 0.65}, "P6": {"Vzz_1e21_V_per_m2": 2.1, "asymmetry": 0.84}, "O1": {"Vzz_1e21_V_per_m2": 9.82, "asymmetry": 0.44, "isotope": "17O", "quadrupole_coupling_size_MHz": 6.08, "highest_NQR_line_MHz": 1.76}, "O2": {"Vzz_1e21_V_per_m2": 9.71, "asymmetry": 0.29, "isotope": "17O", "quadrupole_coupling_size_MHz": 6.01, "highest_NQR_line_MHz": 1.77}, "O3": {"Vzz_1e21_V_per_m2": 10.2, "asymmetry": 0.12, "isotope": "17O", "quadrupole_coupling_size_MHz": 6.29, "highest_NQR_line_MHz": 1.88}, "O4": {"Vzz_1e21_V_per_m2": 10.0, "asymmetry": 0.29, "isotope": "17O", "quadrupole_coupling_size_MHz": 6.19, "highest_NQR_line_MHz": 1.83}, "O5": {"Vzz_1e21_V_per_m2": 9.01, "asymmetry": 0.31, "isotope": "17O", "quadrupole_coupling_size_MHz": 5.57, "highest_NQR_line_MHz": 1.64}, "O6": {"Vzz_1e21_V_per_m2": 10.4, "asymmetry": 0.28, "isotope": "17O", "quadrupole_coupling_size_MHz": 6.41, "highest_NQR_line_MHz": 1.89}, "O7": {"Vzz_1e21_V_per_m2": 9.07, "asymmetry": 0.18, "isotope": "17O", "quadrupole_coupling_size_MHz": 5.62, "highest_NQR_line_MHz": 1.67}, "O8": {"Vzz_1e21_V_per_m2": 9.99, "asymmetry": 0.25, "isotope": "17O", "quadrupole_coupling_size_MHz": 6.19, "highest_NQR_line_MHz": 1.83}, "O9": {"Vzz_1e21_V_per_m2": 8.98, "asymmetry": 0.26, "isotope": "17O", "quadrupole_coupling_size_MHz": 5.56, "highest_NQR_line_MHz": 1.65}, "O10": {"Vzz_1e21_V_per_m2": 9.06, "asymmetry": 0.1, "isotope": "17O", "quadrupole_coupling_size_MHz": 5.61, "highest_NQR_line_MHz": 1.68}, "O11": {"Vzz_1e21_V_per_m2": 9.84, "asymmetry": 0.39, "isotope": "17O", "quadrupole_coupling_size_MHz": 6.09, "highest_NQR_line_MHz": 1.78}, "O12": {"Vzz_1e21_V_per_m2": 9.39, "asymmetry": 0.45, "isotope": "17O", "quadrupole_coupling_size_MHz": 5.81, "highest_NQR_line_MHz": 1.68}, "O13": {"Vzz_1e21_V_per_m2": 10.4, "asymmetry": 0.45, "isotope": "17O", "quadrupole_coupling_size_MHz": 6.44, "highest_NQR_line_MHz": 1.86}, "O14": {"Vzz_1e21_V_per_m2": 8.75, "asymmetry": 0.09, "isotope": "17O", "quadrupole_coupling_size_MHz": 5.41, "highest_NQR_line_MHz": 1.62}, "O15": {"Vzz_1e21_V_per_m2": 9.03, "asymmetry": 0.04, "isotope": "17O", "quadrupole_coupling_size_MHz": 5.59, "highest_NQR_line_MHz": 1.68}, "O16": {"Vzz_1e21_V_per_m2": 10.3, "asymmetry": 0.03, "isotope": "17O", "quadrupole_coupling_size_MHz": 6.37, "highest_NQR_line_MHz": 1.91}, "O17": {"Vzz_1e21_V_per_m2": 9.28, "asymmetry": 0.15, "isotope": "17O", "quadrupole_coupling_size_MHz": 5.74, "highest_NQR_line_MHz": 1.71}, "O18": {"Vzz_1e21_V_per_m2": 8.88, "asymmetry": 0.25, "isotope": "17O", "quadrupole_coupling_size_MHz": 5.5, "highest_NQR_line_MHz": 1.63}, "O19": {"Vzz_1e21_V_per_m2": 10.2, "asymmetry": 0.61, "isotope": "17O", "quadrupole_coupling_size_MHz": 6.33, "highest_NQR_line_MHz": 1.79}, "O20": {"Vzz_1e21_V_per_m2": 10.3, "asymmetry": 0.55, "isotope": "17O", "quadrupole_coupling_size_MHz": 6.39, "highest_NQR_line_MHz": 1.82}, "O21": {"Vzz_1e21_V_per_m2": 10.2, "asymmetry": 0.29, "isotope": "17O", "quadrupole_coupling_size_MHz": 6.32, "highest_NQR_line_MHz": 1.86}, "O22": {"Vzz_1e21_V_per_m2": 10.1, "asymmetry": 0.29, "isotope": "17O", "quadrupole_coupling_size_MHz": 6.22, "highest_NQR_line_MHz": 1.84}, "O23": {"Vzz_1e21_V_per_m2": 9.91, "asymmetry": 0.1, "isotope": "17O", "quadrupole_coupling_size_MHz": 6.14, "highest_NQR_line_MHz": 1.84}, "O24": {"Vzz_1e21_V_per_m2": 9.41, "asymmetry": 0.11, "isotope": "17O", "quadrupole_coupling_size_MHz": 5.82, "highest_NQR_line_MHz": 1.74}}}, "structure": {"cell": {"a": 8.248, "b": 8.262, "c": 8.586, "alpha": 118.35, "beta": 90.34, "gamma": 119.78}, "sites": [["Cr", "1a", 0, 0, 0], ["Cr", "1a", 0.2189, 0.4371, 0.6523], ["Cr", "1a", 0.7203, 0.4444, 0.1627], ["Ti", "1a", 0.5037, 0.0067, 0.5069], ["P", "1a", 0.102, 0.9402, 0.3344], ["P", "1a", 0.3265, 0.9405, 0.8319], ["P", "1a", 0.3935, 0.4976, 0.3352], ["P", "1a", 0.6131, 0.5067, 0.8287], ["P", "1a", 0.8381, 0.23, 0.3302], ["P", "1a", 0.8933, 0.2244, 0.8343], ["O", "1a", 0.0385, 0.4017, 0.485], ["O", "1a", 0.0409, 0.915, 0.1496], ["O", "1a", 0.0477, 0.3945, 0.8], ["O", "1a", 0.09, 0.1197, 0.4946], ["O", "1a", 0.1222, 0.8875, 0.8503], ["O", "1a", 0.237, 0.2822, 0.1553], ["O", "1a", 0.3057, 0.9837, 0.3603], ["O", "1a", 0.3357, 0.7475, 0.8009], ["O", "1a", 0.341, 0.9656, 0.6676], ["O", "1a", 0.386, 0.689, 0.3616], ["O", "1a", 0.3905, 0.4782, 0.5021], ["O", "1a", 0.4035, 0.4524, 0.7947], ["O", "1a", 0.4874, 0.1525, 0.0139], ["O", "1a", 0.5949, 0.5449, 0.3063], ["O", "1a", 0.623, 0.3257, 0.6685], ["O", "1a", 0.6684, 0.5301, 0.012], ["O", "1a", 0.6847, 0.0653, 0.3712], ["O", "1a", 0.7, 0.0454, 0.6759], ["O", "1a", 0.7597, 0.728, 0.8492], ["O", "1a", 0.7683, 0.3635, 0.3157], ["O", "1a", 0.8586, 0.0972, 0.1433], ["O", "1a", 0.8601, 0.3527, 0.0167], ["O", "1a", 0.9561, 0.7203, 0.3166], ["O", "1a", 0.9704, 0.0995, 0.8607]], "relaxed_in": "r²SCAN+U (U = 1 eV on Cr and 1.4 eV on Ti)", "starting_structure": "a calculated one from the Alexandria database"}, "ground_state": {"method": "r²SCAN+U", "program": "dft", "energy_above_hull_meV_per_atom": 75, "magnetic_order": "ferromagnetic"}, "notes_on_the_results": {"notes": ["Where the asymmetry is near 1, Vzz's sign and axis say little.", "The remaining notes are on the crystal's structure and ground state.", "The crystal's relaxation moved far from the starting structure.", "The crystal's relaxation began in space group R3 with 34 atoms in the primitive cell, and didn't keep that symmetry.", "The electrons with a U may settle in several states, and this is the lowest that a search found in this cell.", "In our tests on oxides of tetravalent or pentavalent Cr, so narrow a gap in r²SCAN with a U was typically a quarter of HSE06's. So it may be several times too narrow, though the only one that we could set against measurement was too wide."]}, "run_times": {"this_property": ["r²SCAN+U single point with electric field gradients (34 atoms, 5×5×5 k-mesh, spin-polarised): 2.8 min on 16 vCPUs (AMD EPYC)."]}}